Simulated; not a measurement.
{"formula": "NiRhNbO6", "space_group": "P4_2nm", "property": "altermagnetism and spin splitting", "method": {"name": "r²SCAN+U (U = 2.4 eV on Ni)", "program": "dft", "known_error": "Its classing of a given order agreed with a second analysis for all 137 antiferromagnets in our tests, so it is as sure as the calculated order and structure."}, "notes": ["In the calculated order, spins are parallel out to 3.05 Å, and opposed in half of the Ni–Rh pairs at 3.59 Å and in all of the Ni–Ni pairs at 4.61 Å. The real crystal's pattern can be another.", "The remaining notes are on the crystal's structure and ground state.", "r²SCAN+U can choose the wrong magnetic order, or give one to a crystal that really has none."], "caution": "The crystal's structure or ground state is in some doubt; see the notes after the results.", "values": {"is_altermagnet": false, "largest_spin_moment_within_a_sphere_μB": 1.6, "best_other_order_less_best_altermagnet_meV_per_magnetic_atom": -43}, "structure": {"cell": {"a": 4.615, "c": 9.117}, "sites": [["Ni", "2a", 0, 0, 0], ["Rh", "2a", 0, 0, 0.3346], ["Nb", "2a", 0, 0, 0.6653], ["O", "4c", 0.1947, 0.1947, 0.5015], ["O", "4c", 0.1969, 0.1969, 0.1721], ["O", "4c", 0.2075, 0.2075, 0.8285]], "relaxed_in": "r²SCAN+U (U = 2.4 eV on Ni)", "starting_structure": "a calculated one from the Alexandria database"}, "ground_state": {"method": "r²SCAN+U", "program": "dft", "energy_above_hull_meV_per_atom": 89, "magnetic_order": "antiferromagnetic"}, "notes_on_the_results": {"notes": ["It isn't an altermagnet, since a translation takes one spin's atoms to the other's, which makes the two spins' bands the same at every k-point. Of the orders that were searched, the best altermagnet lies 43 meV per Ni or Rh atom higher. That compares the best order of each sort on the structure and k-points of the search's rougher runs, and so leaves out what each gains by relaxing.", "The remaining notes are on the crystal's structure and ground state.", "The crystal has moments on Rh, which has no U, and in our tests on such compounds the gap in r²SCAN+U was typically a third of HSE06's.", "The ground state leaves out spin–orbit coupling, which is strong on Rh, and can change or remove the moments, and with them the order and any gap."]}}